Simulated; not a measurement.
{"formula": "BaY2ZnS5", "space_group": "I4/mcm", "property": "spin–orbit splittings at the band edges", "method": {"name": "r²SCAN with spin–orbit coupling", "program": "dft", "known_error": "In our tests on 11 semiconductors with no atom heavier than tellurium, r²SCAN's split-off energies were typically 5% under the measured ones (in Carrier and Wei, arXiv:cond-mat/0403409), while its gaps are usually too narrow, and its spin splittings have had only one test against measurement (Sakano et al., arXiv:1205.3005)."}, "notes": ["The bands, and so the gap, were made self-consistent with spin–orbit coupling, with no atom moved.", "The crystal has an inversion, which with time reversal keeps every level twofold, so no band's spins are split.", "Coordinates of k are in the reciprocal axes of the conventional cell.", "The remaining notes are on the crystal's structure and ground state.", "The gap in r²SCAN is typically 20 to 30% too narrow, by our tests."], "values": {"r²SCAN_gap_without_the_coupling_eV": 1.51, "r²SCAN_gap_with_the_coupling_eV": 1.51, "valence_top_at": "zone-boundary point k = (0, 0, 1)", "conduction_bottom_at": "zone-boundary point k = (0, 0, 1)", "valence_spin_splitting_meV": 0, "valence_spin_splitting_coefficient_α_eV_Å": 0, "conduction_spin_splitting_meV": 0, "conduction_spin_splitting_coefficient_α_eV_Å": 0}, "structure": {"cell": {"a": 7.705, "c": 13.502}, "sites": [["Ba", "4a", 0, 0, 0.25], ["Y", "8h", 0.1617, 0.6617, 0], ["Zn", "4b", 0, 0.5, 0.25], ["S", "4c", 0, 0, 0], ["S", "16l", 0.1486, 0.6486, 0.3694]], "relaxed_in": "r²SCAN", "starting_structure": "a guess, made by putting other elements into another crystal's structure, and relaxing or resizing it with learned potentials"}, "ground_state": {"method": "r²SCAN", "program": "dft", "energy_above_hull_meV_per_atom": 83, "magnetic_order": "none"}, "notes_on_the_results": {"notes": ["Without the coupling, neither edge is a threefold level that lies clear of the other bands, so no split-off energy is given."]}, "run_times": {"this_property": ["r²SCAN+SOC single point with band energies (18 atoms, 3×3×3 k-mesh, with a search for the band edges over many further k-points): 14 s on 16 vCPUs (AMD EPYC)."]}}